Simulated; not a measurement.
{"formula": "ZrSi", "space_group": "Cmcm", "property": "vacancy", "of": {"defect": "Si vacancy", "charge": 0}, "method": {"name": "r²SCAN supercell, relaxed in a fixed cell", "program": "dft", "known_error": "In 25 pure metals the vacancy's energy was 0.3 eV from the measured one on average and up to 1.1 eV off; no alloy or metallic compound was checked, and of magnetic compounds only two oxides, whose O vacancies were 0.3 and 0.9 eV too high."}, "notes": ["It is in a supercell of 48 atoms that repeats every 9.9 Å.", "In the compound the chemical potential of Si is at most its element's, and wherever it is lower, the vacancy costs less by as much."], "structure": {"cell": {"a": 3.768, "b": 9.945, "c": 3.761}, "sites": [["Zr", "4c", 0, 0.1451, 0.25], ["Si", "4c", 0, 0.4221, 0.25]], "relaxed_in": "r²SCAN", "starting_structure": "a measured one from the Crystallography Open Database"}, "values": {"formation_energy_with_its_atom_put_in_its_element_eV": 2.84, "the_same_with_no_atom_moved_eV": 2.96, "element_as": "Si (space group Fd-3m)", "change_of_net_moment_muB": 0.0}, "ground_state": {"method": "r²SCAN", "program": "dft", "energy_above_hull_meV_per_atom": 0, "magnetic_order": "none"}, "notes_on_the_results": {"notes": ["Relaxing moves the nearest atoms: 2 Si by 0.12 Å inwards on average; 7 Zr by 0.01 Å outwards on average.", "A learned potential (PET-OMat) gave DFT its first guess, and found no other low minimum by pushing the atoms around this vacancy."]}, "run_times": {"this_property": ["The learned potential PET-OMat, relaxations of a supercell with a vacancy (47 atoms, 1 defect position): 21 s on 16 vCPUs (Intel Xeon).", "r²SCAN relaxation in a fixed cell, 2 runs (3×3×3 k-mesh, 4 steps): 62 s (47 atoms) and 72 s (48 atoms) on 16 vCPUs (AMD EPYC).", "r²SCAN single point, 4 runs (47 atoms): from 26 s (3×3×3 k-mesh) to 1.9 min (3×3×3 k-mesh, spin-polarised) on 16 vCPUs, summing to 4.5 min.", "r²SCAN single point, 2 runs (4 atoms): 6 s (324 k-points) and 19 s (2,304 k-points) on 4 vCPUs (Intel Xeon).", "Together these used 1.9 vCPU-hours.", "Its runs, timed or not, include those on the perfect crystal, but not any shared ones behind its element's energy."]}}